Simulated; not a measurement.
{"formula": "Ni2Fe3W(PO4)6", "space_group": "R3", "property": "Bader charges", "method": {"name": "r²SCAN+U (U = 2.4 eV on Ni, 2.5 eV on Fe and 3 eV on W), with Bader's analysis of the density", "program": "our DFT code", "known_error": "In our tests on over 100 crystals, our DFT code's and VASP's mean charges of an element differed by 0.01 e in the median, and by about 0.3 e at most, in perchlorates, where our DFT code's match a calculation with all the electrons."}, "notes": ["Sites are numbered by element in the order of the structure's list, and are given only where an element's atoms differ by 0.05 e or more.", "A Bader charge is not an oxidation state: in a salt it's usually smaller, and in an alloy it also counts how the atoms share the space.", "Our own script averages the atoms' charges, and gives any maximum of the density on a bond between two like atoms of a non-metal or metalloid to those atoms.", "The values leave out spin–orbit coupling.", "The remaining notes are on the crystal's structure and ground state.", "The gap in r²SCAN+U may be too narrow, but a U on Mo or W can also open a gap in a crystal that is really a metal.", "The magnetic orders were compared without spin–orbit coupling, which is strong on W, and can change which is lowest.", "r²SCAN+U can choose the wrong magnetic order, or give one to a crystal that really has none."], "caution": "The crystal's structure or ground state is in some doubt; see the notes after the results.", "values": {"mean_charges_e": {"Ni": 1.46, "Fe": 2.07, "W": 2.99, "P": 3.9, "O": -1.48}, "charges_of_unlike_sites_e": {"O1": -1.5, "O2": -1.4, "O3": -1.44, "O4": -1.5, "O5": -1.5, "O6": -1.51, "O7": -1.5, "O8": -1.5}, "mean_basin_volumes_Å3": {"Ni": 10.4, "Fe": 7.4, "W": 9.8, "P": 2.8, "O": 15.0}}, "structure": {"cell": {"a": 8.59, "c": 20.411}, "sites": [["Ni", "3a", 0, 0, -0.0018], ["Ni", "3a", 0, 0, 0.4956], ["Fe", "3a", 0, 0, 0.1394], ["Fe", "3a", 0, 0, 0.3513], ["Fe", "3a", 0, 0, 0.6385], ["W", "3a", 0, 0, 0.8516], ["P", "9b", 0.0048, 0.2959, 0.2443], ["P", "9b", 0.0345, 0.668, 0.4098], ["O", "9b", 0.001, 0.1987, 0.3064], ["O", "9b", 0.0104, 0.8104, 0.8062], ["O", "9b", 0.0121, 0.1793, 0.9176], ["O", "9b", 0.0177, 0.8349, 0.4221], ["O", "9b", 0.1415, 0.4648, 0.8496], ["O", "9b", 0.1442, 0.6793, 0.3508], ["O", "9b", 0.1673, 0.6824, 0.7358], ["O", "9b", 0.1674, 0.4854, 0.236]], "relaxed_in": "r²SCAN+U (U = 2.4 eV on Ni, 2.5 eV on Fe and 3 eV on W)", "starting_structure": "a calculated one from the Materials Project"}, "ground_state": {"method": "r²SCAN+U", "program": "our DFT code", "energy_above_hull_meV_per_atom": 29, "magnetic_order": "ferrimagnetic", "kind_of_order_is_decided_in_this_method": false}, "notes_on_the_results": {"notes": ["The remaining notes are on the crystal's structure and ground state.", "The magnetic order is undecided, since the lowest states are too close to rank with confidence.", "The ground state's band edges weren't searched for again with spin–orbit coupling, so its gap with that may be too wide."]}, "run_times": {"this_property": ["Our DFT code, r²SCAN+U single point with Bader charges (36 atoms, 98 k-points, spin-polarised): 86 s on 16 vCPUs (AMD EPYC)."]}}